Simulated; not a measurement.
{"formula": "RuBi4I2", "space_group": "I4/m", "property": "band gap under pressure", "method": {"name": "r²SCAN+rVV10, from cells of slightly less and more volume with the shape and atoms relaxed, at 0 K", "program": "dft", "known_error": "In our tests of r²SCAN on nine mostly stiff crystals without moments, the gap's dE/d ln V was on average 1.0 eV from the measured one and its dE/dP 7 meV per GPa, though a soft crystal's error per GPa can be many times that."}, "notes": ["Its molecules, chains or layers are only weakly bound to one another, so the modulus, and any slope per GPa, is rough.", "The slopes leave out spin–orbit coupling, which can change them."], "caution": "Some of these results are doubtful; see the notes after them.", "structure": {"cell": {"a": 11.89, "c": 6.785}, "sites": [["Ru", "4e", 0, 0, 0.2098], ["Bi", "8h", 0.0923, 0.177, 0], ["Bi", "8h", 0.3334, 0.4349, 0], ["I", "8h", 0.1066, 0.6446, 0]], "relaxed_in": "r²SCAN+rVV10", "starting_structure": "a calculated one from the Materials Project"}, "values": {"gap_slope_with_pressure_meV_per_GPa": null, "gap_slope_with_log_volume_eV": null, "least_direct_gap_slope_with_log_volume_eV": null, "hydrostatic_bulk_modulus_GPa": 17.4}, "ground_state": {"method": "r²SCAN+rVV10", "program": "dft", "energy_above_hull_meV_per_atom": 0, "band_gap_eV": 0.65, "band_gap_with_spin_orbit_eV": 0.6, "magnetic_order": "none"}, "notes_on_the_results": {"notes": ["With 2% less and more volume (steps of 0.02 in ln V), and the shape and atoms relaxed, the pressure changes by +0.39 and −0.31 GPa, which is a bulk modulus of 17.4 GPa. Each 1% of volume changes a by 0.41% and c by 0.17%.", "The r²SCAN+rVV10 gap changes by −28 meV when squeezed and by +7 meV when stretched. Those make no single slope. The squeezed side alone gives a dE/d ln V of 1.38 eV and the stretched side 0.36, and neither counts as a result.", "The least direct gap changes by −35 meV when squeezed and by +11 meV when stretched. Those make no single slope. The squeezed side alone gives a dE/d ln V of 1.77 eV and the stretched side 0.53, and neither counts as a result.", "The remaining notes are on the crystal's structure and ground state.", "Spin–orbit coupling narrows the gap in r²SCAN+rVV10 little, if at all. In our tests on such compounds of Pb, Bi or Po, that gap was typically 20 to 30% narrower than HSE06's, which may itself be too wide."]}, "run_times": {"this_property": ["r²SCAN+rVV10 relaxation in a fixed cell, 7 runs (14 atoms, 96 k-points): from 10 s (1 step) to 45 s (7 steps) on 16 vCPUs (AMD EPYC), summing to 2.6 min.", "r²SCAN+rVV10 single point with band energies, 3 runs (14 atoms, 45 k-points, bands at 36 k-points): 11 to 13 s each on 16 vCPUs (AMD EPYC), summing to 36 s.", "Together these used 51 vCPU-minutes."]}}